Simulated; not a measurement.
{"formula": "Rb5SbO5", "space_group": "C2", "property": "band gap", "method": {"name": "HSE06, without phonons or spin–orbit coupling, but for the values that name the coupling", "program": "dft", "known_error": "In our tests on 31 oxides and halides of Zn, Cd, Ga, In, Ge, Sn or Sb, HSE06's gap was nearly always narrower than the measured one, by 0.55 eV on average."}, "notes": ["The change that spin–orbit coupling makes to the gap is from HSE06 made self-consistent with it.", "Coordinates of k are in the reciprocal axes of the conventional cell."], "caution": "The crystal's structure or ground state is in some doubt; see the notes after the results.", "structure": {"cell": {"a": 11.802, "b": 5.932, "c": 7.21, "beta": 110.4}, "sites": [["Rb", "2a", 0, 0, 0], ["Rb", "4c", 0.161, 0.4294, 0.3258], ["Rb", "4c", 0.194, 0.4113, 0.8076], ["Sb", "2b", 0, 0.9385, 0.5], ["O", "2b", 0, 0.2632, 0.5], ["O", "4c", 0.1253, 0.8862, 0.3772], ["O", "4c", 0.1264, 0.8669, 0.7634]], "relaxed_in": "r²SCAN", "starting_structure": "a calculated one from the Open Quantum Materials Database"}, "values": {"band_gap_eV": 2.75, "gap_type": "indirect", "valence_top_at": "zone-boundary point k = (0, 0, 0.5)", "conduction_bottom_at": "Γ", "least_direct_gap_eV": 2.94, "least_direct_gap_at": "Γ", "band_gap_with_spin_orbit_eV": 2.75, "least_direct_gap_with_spin_orbit_eV": 2.94}, "ground_state": {"method": "r²SCAN", "program": "dft", "energy_above_hull_meV_per_atom": 56, "band_gap_eV": 1.79, "band_gap_with_spin_orbit_eV": 1.8, "magnetic_order": "none"}, "notes_on_the_results": {"notes": ["The remaining notes are on the crystal's structure and ground state.", "The crystal lies 56 meV per atom above another structure of this formula, one built by analogy with a form of Na₅TaO₅, in space group C2/c."]}, "run_times": {"this_property": ["HSE06 single point with band energies (11 atoms, 48 k-points, bands at 3 k-points): 41 s on 16 vCPUs (Intel Xeon).", "HSE06 single point (11 atoms, 18 k-points): 12 s on 16 vCPUs (AMD EPYC).", "HSE06+SOC single point (11 atoms, 18 k-points): 46 s on 16 vCPUs (Intel Xeon 6975P-C).", "Together these used 26 vCPU-minutes."]}}